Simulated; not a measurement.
{"formula": "MnTi5(PO4)6", "space_group": "P1", "property": "effective masses", "method": {"name": "r²SCAN+U without spin–orbit coupling or phonons, as the bare bands' conductivity masses, averaged over each edge's carriers at 300 K", "program": "The DFT code and BoltzTraP2 26.3.1"}, "notes": ["A carrier's mass is the harmonic mean over directions.", "The distance to the next band is the least at one k-point, among the states within 0.1 eV of the edge.", "The moments are held in their order, which a real crystal may have lost at 300 K. Another order, even of nearly the same energy, can halve or double a heavy mass.", "Values are capped at 50 mₑ. A heavier mass is only rough, and the interpolation's noise can make it far too light.", "These masses can depend strongly on the U, and with the same U two codes differed by a quarter in one of our tests. Real carriers in such a crystal may hop as small polarons, which are left out.", "The remaining notes are on the crystal's structure and ground state.", "In our tests on oxides, the gap in r²SCAN with a U missed measured ones by 0.5 eV on average, and was about as often too wide as too narrow.", "r²SCAN+U can choose the wrong magnetic order, or give one to a crystal that really has none.", "With a U, an order of the d orbitals can distort a crystal far more than it really does."], "caution": "Some of these results are doubtful; see the notes after them.", "values": {"electron_mass_mₑ": "over 50", "electron_masses_by_direction_mₑ": {"at 6° from [01−1]": "over 50", "at 23° from the normal to the bc plane": "over 50", "at 2° from [111]": "over 50"}, "electron_density_of_states_mass_mₑ": 18, "effective_density_of_conduction_states_at_300_K_per_cm3": 2e+21, "distance_to_the_next_conduction_band_of_its_spin_eV": 0.25, "hole_mass_mₑ": "over 50", "hole_masses_by_direction_mₑ": {"at 20° from the normal to the ac plane": "over 50", "at 5° from [10−1]": "over 50", "at 2° from [111]": "over 50"}, "hole_density_of_states_mass_mₑ": 17, "effective_density_of_valence_states_at_300_K_per_cm3": 1.8e+21, "distance_to_the_next_valence_band_of_its_spin_eV": 0.13}, "structure": {"cell": {"a": 8.432, "b": 8.471, "c": 8.476, "alpha": 61.53, "beta": 61.77, "gamma": 61.84}, "sites": [["Mn", "1a", 0, 0, 0], ["Ti", "1a", 0.1437, 0.1498, 0.1458], ["Ti", "1a", 0.2875, 0.2942, 0.2891], ["Ti", "1a", 0.4992, 0.5031, 0.5007], ["Ti", "1a", 0.6453, 0.6511, 0.6465], ["Ti", "1a", 0.7903, 0.7955, 0.7912], ["P", "1a", 0.1001, 0.6939, 0.3986], ["P", "1a", 0.1966, 0.6033, 0.8949], ["P", "1a", 0.3967, 0.1041, 0.6922], ["P", "1a", 0.5967, 0.8992, 0.195], ["P", "1a", 0.6914, 0.4024, 0.1026], ["P", "1a", 0.8945, 0.2003, 0.5991], ["O", "1a", 0.0319, 0.6636, 0.8245], ["O", "1a", 0.0495, 0.205, 0.4013], ["O", "1a", 0.106, 0.8878, 0.2471], ["O", "1a", 0.1309, 0.543, 0.3298], ["O", "1a", 0.18, 0.7478, 0.9589], ["O", "1a", 0.1968, 0.4067, 0.0515], ["O", "1a", 0.2474, 0.1048, 0.8875], ["O", "1a", 0.2545, 0.6259, 0.4847], ["O", "1a", 0.3278, 0.1372, 0.5399], ["O", "1a", 0.3934, 0.5714, 0.7372], ["O", "1a", 0.3986, 0.0553, 0.1966], ["O", "1a", 0.4814, 0.259, 0.6268], ["O", "1a", 0.5411, 0.3314, 0.1337], ["O", "1a", 0.553, 0.9065, 0.7154], ["O", "1a", 0.5641, 0.7417, 0.3909], ["O", "1a", 0.6243, 0.4859, 0.2573], ["O", "1a", 0.6551, 0.831, 0.0306], ["O", "1a", 0.7172, 0.5574, 0.905], ["O", "1a", 0.7371, 0.3973, 0.5678], ["O", "1a", 0.7425, 0.9644, 0.1765], ["O", "1a", 0.8244, 0.0367, 0.6554], ["O", "1a", 0.8877, 0.2528, 0.1081], ["O", "1a", 0.9019, 0.7182, 0.5542], ["O", "1a", 0.959, 0.179, 0.746]], "relaxed_in": "r²SCAN+U (U = 1.7 eV on Mn and 1.4 eV on Ti)", "starting_structure": "a calculated one from the Materials Project"}, "ground_state": {"method": "r²SCAN+U", "program": "dft", "energy_above_hull_meV_per_atom": 56, "magnetic_order": "antiferromagnetic"}, "notes_on_the_results": {"notes": ["Electrons: 1100 mₑ at 6° from [01−1], 2000 at 23° from the normal to the bc plane and 12000 at 2° from [111], with a harmonic mean of 2000. Their density-of-states mass, with all bands and valleys, is 18.4 mₑ. At the edge's own wavevector, the next band of its spin lies 0.28 eV higher. Among the states within 0.1 eV of the edge, that vertical distance falls to about 0.25 eV.", "Holes: 660 mₑ at 20° from the normal to the ac plane, 1100 at 5° from [10−1] and 11000 at 2° from [111], with a harmonic mean of 1200. Their density-of-states mass, with all bands and valleys, is 17.3 mₑ. At the edge's own wavevector, the next band of its spin lies 0.15 eV lower. Among the states within 0.1 eV of the edge, that vertical distance falls to about 0.13 eV.", "The magnetic cell is twice as large as the crystal's primitive cell. That folds the bands, so the next band can be the same one, brought from another wavevector.", "The remaining notes are on the crystal's structure and ground state.", "The crystal's structure is within 0.1 Å of space group R3.", "The crystal's relaxation began in space group R3 with 36 atoms in the primitive cell, and didn't keep that symmetry."], "on_the_method": {"known_error": "We have no test on magnets or on bands as narrow as its electrons' and holes', whose masses depend strongly on the functional and the U, and whose real carriers often hop as small polarons."}}, "run_times": {"this_property": ["r²SCAN+U single point with band energies, 5 runs (72 atoms, 60 k-points, spin-polarised): from 2.9 min (bands at 1 k-point) to 20 min (bands at 320 k-points) on 16 vCPUs, summing to 58 min.", "BoltzTraP2, band interpolation and Boltzmann transport (72 atoms, 24 bands, 38 irreducible k-points): 6 s on 4 vCPUs (AMD EPYC).", "Together these used 15 vCPU-hours."]}}